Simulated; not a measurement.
{"formula": "Mn(NH3)2I2", "space_group": "C2/m", "property": "band gap", "method": {"name": "HSE06, without phonons or spin–orbit coupling, but for the values that name the coupling", "program": "dft"}, "notes": ["Whether the gap is direct is judged in the zone of the magnetic cell, which is twice as large as the crystal's primitive cell and folds its bands.", "Excitations within a partly filled d shell can absorb light far below this gap.", "That is with the moments along c, and is only an estimate, since a magnet's band edges may be other states in the two methods.", "The remaining notes are on the crystal's structure and ground state.", "r²SCAN+U+rVV10 can choose the wrong magnetic order, or give one to a crystal that really has none."], "values": {"band_gap_eV": 4.29, "gap_type": "indirect", "least_direct_gap_eV": 4.33, "band_gap_with_spin_orbit_eV": 4.25, "sizes_of_the_largest_moments_within_atomic_spheres_μB": {"Mn": 4.21}}, "structure": {"cell": {"a": 8.906, "b": 8.717, "c": 4.28, "beta": 90.82}, "sites": [["Mn", "2a", 0, 0, 0], ["N", "4i", 0.2437, 0, 0.0027], ["H", "4i", 0.2883, 0, 0.785], ["H", "8j", 0.2117, 0.4068, 0.8854], ["I", "4h", 0, 0.239, 0.5]], "relaxed_in": "r²SCAN+U+rVV10 (U = 1.7 eV on Mn)", "starting_structure": "a guess, made by putting other elements into another crystal's structure, and relaxing or resizing it with learned potentials"}, "ground_state": {"method": "r²SCAN+U+rVV10", "program": "dft", "energy_above_hull_meV_per_atom": 0, "band_gap_eV": 3.63, "band_gap_with_spin_orbit_eV": 3.59, "magnetic_order": "antiferromagnetic"}, "notes_on_the_results": {"notes": ["The gap with spin–orbit coupling is HSE06's, less the 0.04 eV that the coupling takes from the gap in r²SCAN+U+rVV10 on this structure.", "The remaining notes are on the crystal's structure and ground state.", "The crystal's relaxation began in space group C2 with 11 atoms in the primitive cell, and ended within 0.03 Å of the higher symmetry of space group C2/m."], "on_the_method": {"known_error": "We have no test on such salts of divalent manganese, and in our tests on ten ionic halides without moments, to which it gave 4 to 6 eV, HSE06 was 1.1 to 2.6 eV narrower than the measured band gap."}}, "run_times": {"this_property": ["HSE06 single point with band energies (22 atoms, 18 k-points, bands at 8 k-points, spin-polarised): 74 s on 16 vCPUs (Intel Xeon)."]}}